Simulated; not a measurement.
{"formula": "Na2HfCl6", "space_group": "R-3", "property": "band gap", "method": {"name": "HSE06, without phonons or spin–orbit coupling, but for the values that name the coupling", "program": "dft"}, "notes": ["The change that spin–orbit coupling makes to the gap is from HSE06 made self-consistent with it.", "Coordinates of k are in the reciprocal axes of the conventional cell."], "structure": {"cell": {"a": 6.774, "c": 17.203}, "sites": [["Na", "6c", 0, 0, 0.3241], ["Hf", "3a", 0, 0, 0], ["Cl", "18f", -0.0168, 0.2889, 0.9182]], "relaxed_in": "r²SCAN+rVV10", "starting_structure": "a calculated one, made by putting other elements into a structure from the Materials Project or the Crystallography Open Database and relaxing it with the learned potential PET-OMat"}, "values": {"band_gap_eV": 5.51, "gap_type": "indirect", "valence_top_at": "Γ", "conduction_bottom_at": "zone-boundary point k = (0.5, 0, 0.5)", "least_direct_gap_eV": 5.58, "least_direct_gap_at": "Γ", "band_gap_with_spin_orbit_eV": 5.45, "least_direct_gap_with_spin_orbit_eV": 5.51}, "ground_state": {"method": "r²SCAN+rVV10", "program": "dft", "energy_above_hull_meV_per_atom": 8, "band_gap_eV": 4.59, "band_gap_with_spin_orbit_eV": 4.52, "magnetic_order": "none"}, "notes_on_the_results": {"notes": ["The remaining notes are on the crystal's structure and ground state.", "The crystal lies 8 meV per atom above another structure of this formula, one from OQMD in space group P2_1/c."], "on_the_method": {"known_error": "In our tests on ten ionic halides to which it gave 4 to 6 eV, HSE06 was 1.1 to 2.6 eV narrower than the measured band gap."}}, "run_times": {"this_property": ["HSE06 single point with band energies, 2 runs (9 atoms): 7 s (16 k-points, bands at 1 k-point) and 10 s (3×3×3 k-mesh, bands at 3 k-points) on 16 vCPUs (AMD EPYC).", "HSE06+SOC single point with band energies (9 atoms, 16 k-points, bands at 1 k-point): 36 s on 16 vCPUs (AMD EPYC).", "Together these used 14 vCPU-minutes."]}}